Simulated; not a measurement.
{"formula": "HgCdTe2", "space_group": "Pnma", "property": "phonon spectrum", "method": {"name": "harmonic phonons by finite displacements in r²SCAN+rVV10", "program": "The DFT code for the forces and phonopy 4.13 for the interpolation, with our own scripts for the force constants and sums", "known_error": "In our tests of r²SCAN on insulators without moments, the highest optical frequency at Γ, without any longitudinal shift, was typically 1.3% from the measured one (91 crystals) and the entropy at 298 K 1.2% (62), with nine in ten within about 6 and 4%, but one soft polar mode was 30% too low."}, "notes": ["The force constants are from frozen waves at 8 distinct wavevectors, on a superlattice that is at least 9 Å across.", "The LO–TO splitting is from Born charges and ε∞ found by perturbation theory with r²SCAN.", "The sums over the modes are given whether or not the crystal survives to each temperature, and leave out anharmonicity and thermal expansion.", "An instability between the calculated wavevectors could be missed, as could a weak one to a uniform strain.", "The Debye temperature is that of a Debye spectrum with the same mean frequency, and can lie far from the usual one, which rests on the sound waves.", "The dispersion's lines are in the reciprocal axes of the conventional cell, and run from Γ up to the wave that doubles the primitive cell. A point with * is interpolated, which is least sure for the lowest branches, and can make a real mode imaginary. At ζ = 0 the longitudinal modes have their shift for that direction. On a superlattice under 10 Å across, a low mode with * can be off by half or more, as one was in our test of HfVGe. Here the interpolation may well make the lowest modes too soft.", "A negative frequency is an imaginary one.", "Wavevectors q are in the reciprocal axes of the conventional cell.", "The values leave out spin–orbit coupling.", "The remaining notes are on the crystal's structure and ground state.", "Without spin–orbit coupling, a narrow gap in r²SCAN+rVV10 of a compound of Sb, Te, Hg or Tl can be too wide as well as too narrow.", "With spin–orbit coupling a gap in r²SCAN+rVV10 is usually too narrow, so it needn't be nearer the real one than the gap without."], "caution": "Some of these results are doubtful; see the notes after them.", "structure": {"cell": {"a": 11.419, "b": 4.554, "c": 12.322}, "sites": [["Hg", "4c", 0.1247, 0.25, 0.1047], ["Cd", "4c", 0.045, 0.25, 0.6333], ["Te", "4c", 0.3547, 0.25, 0.0361], ["Te", "4c", 0.5066, 0.25, 0.6458]], "relaxed_in": "r²SCAN+rVV10", "starting_structure": "a calculated one from the Alexandria database"}, "values": {"has_imaginary_modes": null, "highest_frequency_cm-1": 182, "optical_frequencies_at_gamma_cm-1": [12, 13, 16, 18, 20, 20, 21, 23, 25, 26, 27, 32, 32, 40, 43, 49, 55, 66, 67, 72, 78, 95, 98, 99, 105, 114, 114, 121, 122, 128, 129, 129, 131, 136, 139, 141, 142, 142, 145, 154, 158, 159, 162, 169, 182], "frequencies_at_zone_boundary_cm-1": {"q = (0, 0, 1/2)": [8, 8, 10, 10, 17, 17, 20, 20, 21, 21, 26, 26, 28, 28, 37, 37, 38, 38, 53, 53, 64, 64, 72, 72, 99, 99, 101, 101, 115, 115, 122, 122, 128, 128, 131, 131, 139, 139, 141, 141, 144, 144, 156, 156, 165, 165, 179, 179], "q = (1/2, 0, 0)": [9, 9, 9, 9, 16, 16, 17, 17, 21, 21, 25, 25, 31, 31, 34, 34, 36, 36, 52, 52, 67, 67, 75, 75, 99, 99, 102, 102, 116, 116, 119, 119, 129, 129, 130, 130, 142, 142, 142, 142, 143, 143, 157, 157, 162, 162, 175, 175], "q = (1/2, 0, 1/2)": [11, 11, 15, 15, 15, 15, 18, 18, 22, 22, 25, 25, 31, 31, 34, 34, 46, 46, 47, 47, 66, 66, 71, 71, 98, 98, 103, 103, 116, 116, 119, 119, 129, 129, 130, 130, 141, 141, 142, 142, 143, 143, 156, 156, 169, 169, 171, 171], "q = (0, 1/2, 1/2)": [22, 22, 24, 24, 27, 27, 28, 28, 31, 31, 31, 31, 36, 36, 41, 41, 51, 51, 55, 55, 73, 73, 76, 76, 111, 111, 115, 115, 123, 123, 124, 124, 132, 132, 136, 136, 141, 141, 144, 144, 153, 153, 156, 156, 167, 167, 170, 170], "q = (0, 1/2, 0)": [22, 22, 23, 23, 27, 27, 28, 28, 30, 30, 36, 36, 36, 36, 40, 40, 50, 50, 56, 56, 70, 70, 76, 76, 111, 111, 115, 115, 124, 124, 124, 124, 132, 132, 136, 136, 142, 142, 143, 143, 154, 154, 155, 155, 167, 167, 170, 170], "q = (1/2, 1/2, 1/2)": [22, 22, 22, 22, 26, 26, 26, 26, 33, 33, 33, 33, 37, 37, 37, 37, 53, 53, 53, 53, 75, 75, 75, 75, 113, 113, 113, 113, 124, 124, 124, 124, 134, 134, 134, 134, 143, 143, 143, 143, 154, 154, 154, 154, 169, 169, 169, 169], "q = (1/2, 1/2, 0)": [23, 23, 23, 23, 25, 25, 25, 25, 35, 35, 35, 35, 38, 38, 38, 38, 53, 53, 53, 53, 73, 73, 73, 73, 113, 113, 113, 113, 124, 124, 124, 124, 134, 134, 134, 134, 143, 143, 143, 143, 154, 154, 154, 154, 169, 169, 169, 169]}, "dispersion_cm-1": {"(ζ, 0, 0)": {"ζ = 0": [0, 0, 0, 12, 13, 16, 18, 20, 21, 21, 23, 25, 26, 27, 31, 32, 40, 44, 49, 55, 66, 67, 72, 79, 98, 98, 99, 105, 114, 114, 121, 122, 128, 129, 129, 131, 136, 141, 142, 142, 145, 150, 154, 158, 161, 163, 169, 182], "ζ = 1/4*": [-4, 6, 12, 12, 15, 16, 18, 19, 20, 23, 23, 26, 27, 29, 32, 33, 37, 45, 48, 54, 66, 67, 72, 78, 98, 99, 100, 104, 114, 116, 120, 121, 128, 129, 129, 131, 138, 141, 142, 142, 144, 147, 155, 158, 162, 163, 171, 180], "ζ = 1/2": [9, 9, 9, 9, 16, 16, 17, 17, 21, 21, 25, 25, 31, 31, 34, 34, 36, 36, 52, 52, 67, 67, 75, 75, 99, 99, 102, 102, 116, 116, 119, 119, 129, 129, 130, 130, 142, 142, 142, 142, 143, 143, 157, 157, 162, 162, 175, 175]}, "(0, ζ, 0)": {"ζ = 0": [0, 0, 0, 12, 13, 16, 18, 20, 21, 21, 23, 25, 26, 27, 31, 32, 40, 43, 49, 55, 66, 67, 72, 78, 95, 98, 99, 105, 114, 114, 121, 122, 129, 129, 131, 136, 139, 139, 141, 142, 145, 154, 154, 158, 159, 161, 169, 182], "ζ = 1/4*": [-3, 13, 14, 15, 22, 23, 23, 26, 29, 32, 36, 36, 38, 39, 41, 41, 48, 50, 56, 57, 66, 72, 74, 74, 99, 101, 104, 105, 113, 116, 121, 123, 130, 133, 138, 139, 140, 142, 146, 149, 149, 149, 153, 154, 162, 165, 170, 174], "ζ = 1/2": [22, 22, 23, 23, 27, 27, 28, 28, 30, 30, 36, 36, 36, 36, 40, 40, 50, 50, 56, 56, 70, 70, 76, 76, 111, 111, 115, 115, 124, 124, 124, 124, 132, 132, 136, 136, 142, 142, 143, 143, 154, 154, 155, 155, 167, 167, 170, 170]}, "(0, 0, ζ)": {"ζ = 0": [0, 0, 0, 12, 13, 16, 18, 20, 20, 21, 23, 25, 26, 27, 31, 32, 40, 43, 49, 55, 66, 68, 72, 78, 95, 98, 99, 105, 114, 116, 121, 122, 128, 129, 129, 131, 139, 139, 141, 142, 142, 145, 154, 158, 159, 169, 176, 182], "ζ = 1/4*": [3, 5, 12, 12, 15, 16, 18, 20, 21, 21, 24, 27, 27, 27, 32, 33, 39, 43, 50, 55, 65, 68, 69, 76, 97, 99, 99, 104, 114, 115, 121, 122, 128, 128, 130, 131, 139, 139, 141, 142, 143, 144, 154, 157, 161, 168, 177, 181], "ζ = 1/2": [8, 8, 10, 10, 17, 17, 20, 20, 21, 21, 26, 26, 28, 28, 37, 37, 38, 38, 53, 53, 64, 64, 72, 72, 99, 99, 101, 101, 115, 115, 122, 122, 128, 128, 131, 131, 139, 139, 141, 141, 144, 144, 156, 156, 165, 165, 179, 179]}}, "density_of_states": {"bin_width_cm-1": 10, "percent_of_modes": [2, 6, 13, 11, 4, 6, 3, 5, 0, 2, 5, 6, 5, 9, 9, 6, 6, 2, 0]}, "mean_frequency_cm-1": 87, "mean_frequency_by_element_cm-1": {"Hg": 60, "Cd": 89, "Te": 100}, "debye_temperature_of_the_mean_frequency_K": 168, "widest_gap_cm-1": 16, "branch_groups": [{"branches": 20, "range_cm-1": [0, 58], "kinetic_energy_percent": {"Hg": 41, "Te": 35, "Cd": 24}}, {"branches": 4, "range_cm-1": [64, 79], "kinetic_energy_percent": {"Te": 45, "Cd": 43, "Hg": 11}}, {"branches": 24, "range_cm-1": [95, 182], "kinetic_energy_percent": {"Te": 64, "Cd": 23, "Hg": 14}}], "zero_point_energy_meV_per_atom": 16.3, "vibrational_free_energy_meV_per_atom": {"50 K": 13, "100 K": 1, "200 K": -37, "298 K": -87, "600 K": -284, "1000 K": -607}, "vibrational_entropy_J_per_K_mol_atoms": {"50 K": 15.3, "100 K": 28.1, "200 K": 43.9, "298 K": 53.6, "600 K": 70.8, "1000 K": 83.5}, "isochoric_heat_capacity_J_per_K_mol_atoms": {"50 K": 15.2, "100 K": 21.2, "200 K": 23.9, "298 K": 24.4, "600 K": 24.8, "1000 K": 24.9}, "isochoric_specific_heat_at_298_K_J_per_g_K": 0.172, "mean_on_site_force_constant_N_per_m": {"Hg": 69, "Cd": 74, "Te": 94}, "rms_displacement_along_one_axis_at_298_K_Å": null, "rms_displacement_along_one_axis_at_0_K_Å": null, "rms_displacement_by_axis_at_298_K_Å": null}, "ground_state": {"method": "r²SCAN+rVV10", "program": "dft", "energy_above_hull_meV_per_atom": 126, "magnetic_order": "none"}, "notes_on_the_results": {"notes": ["No mode is imaginary at the wavevectors that were calculated. Between them the interpolation dips to 9i cm⁻¹ in a few modes, which is probably its own error. Calculated directly at q = (0, 1/5, 0), where it gave 9i, the lowest mode is 15 cm⁻¹.", "The optical frequencies at Γ are without the shift of the longitudinal modes, which takes none above the highest.", "The zone's boundary is listed only where a wave doubles the cell. The softest mode there has 44% of its kinetic energy on Te, 37% on Hg and 20% on Cd, and moves the atoms mostly along a.", "The displacements are unsettled and may be far off, and the sums at 50 to 200 K are less sure than the rest, since they rest on the longest waves, which the interpolation makes too soft.", "A mode at Γ or on the zone's boundary is too soft, beside the calculation's noise, to be sure of its frequency or that it's real.", "The remaining notes are on the crystal's structure and ground state.", "Another structure of this formula, one from the Materials Project in space group R3m, lies 122 meV per atom below the crystal.", "The ground state's band edges weren't searched for again with spin–orbit coupling, so its gap with that may be too wide."]}, "run_times": {"this_property": ["r²SCAN+rVV10 single point, 73 runs: from 16 s (16 atoms, 90 k-points) to 6.6 min (80 atoms, 18 k-points) on 16 vCPUs, summing to 2.5 h.", "r²SCAN DFPT permittivity and Born charges with their ground state (16 atoms, 72 k-points, further k-points of its own for the field's response): 2.0 min on 16 vCPUs (AMD EPYC).", "phonopy, phonon spectrum and thermal properties from given force constants (16 atoms): 3 s on 4 vCPUs (AMD EPYC).", "phonopy, phonon density of states from given force constants (16 atoms): 2 s on 4 vCPUs (AMD EPYC).", "phonopy, phonon dispersion from given force constants (16 atoms): 1 s on 4 vCPUs (AMD EPYC).", "Together these used 41 vCPU-hours."]}}